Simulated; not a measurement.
{"formula": "MgIrGe2", "space_group": "Cmcm", "property": "electric field gradients and quadrupole couplings", "method": {"name": "r²SCAN", "program": "dft", "known_error": "These runs use's own PAW data, which differ from the ground state's."}, "notes": ["The gradients are for atoms at rest. Vzz is the tensor's principal value of largest size. A coupling is the size of eQVzz/h, for the isotope's tabulated quadrupole moment Q (Stone, IAEA, INDC(NDS)-0833, 2021).", "Spin–orbit coupling is left out, which can move the gradients at and beside Ir. In our tests it moved some heavy elements' by next to nothing, and Bi's in Bi₂Se₃ by over half."], "caution": "Some of these results are doubtful; see the notes after them.", "structure": {"cell": {"a": 3.837, "b": 9.271, "c": 7.485}, "sites": [["Mg", "4c", 0, 0.0724, 0.25], ["Ir", "4c", 0, 0.787, 0.25], ["Ge", "8f", 0, 0.3603, 0.0415]], "relaxed_in": "r²SCAN", "starting_structure": "a calculated one from the Alexandria database"}, "values": {"sites": {"Mg": {"Vzz_1e21_V_per_m2": -2.97, "asymmetry": 0.98, "isotope": "25Mg", "quadrupole_coupling_size_MHz": 14.3, "highest_NQR_line_MHz": 3.79}, "Ir": {"Vzz_1e21_V_per_m2": -6.57, "asymmetry": 0.41, "Vzz_axis": "along c", "isotope": "191Ir", "quadrupole_coupling_size_MHz": 130, "highest_NQR_line_MHz": 66.6}, "Ge": {"Vzz_1e21_V_per_m2": 8.56, "asymmetry": 0.26, "isotope": "73Ge", "quadrupole_coupling_size_MHz": 40.6, "highest_NQR_line_MHz": 6.73}}}, "ground_state": {"method": "r²SCAN", "program": "dft", "energy_above_hull_meV_per_atom": 11, "magnetic_order": "none"}, "notes_on_the_results": {"notes": ["By Löwdin's projections in the DFT code, Ir's d orbitals hold 8.22 electrons, and dxy + dx²−y² − (dxz + dyz)/2 − dz² is +0.21, with z along the axis of Vzz. These counts move charge from anions to cations, so they compare only between sites with like neighbours, and to about 0.03 electron. A positive imbalance makes Vzz more positive, but uneven p orbitals, which aren't counted, often outweigh it.", "The gradient at Ir is less sure than the known error says.", "At Mg and Ge, a coarser mesh of k-points may change the gradient by up to a quarter, or by 0.04 × 10²¹ V/m² where it is small.", "Where the asymmetry is near 1, Vzz's sign and axis say little."]}, "run_times": {"this_property": ["r²SCAN single point with electric field gradients (8 atoms, 2,880 k-points): 3.2 min on 4 vCPUs (Intel Xeon).", "r²SCAN single point with electric field gradients on a coarser k-mesh as a check (8 atoms, 1,512 k-points): 1.9 min on 4 vCPUs (Intel Xeon).", "r²SCAN single point (8 atoms, 800 k-points): 36 s on 4 vCPUs (AMD EPYC).", "Together these used 23 vCPU-minutes."]}}